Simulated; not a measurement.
{"material": "amorphous SiO₂/largely crystalline HfO₂ with an oxide layer of 75% Ba and 25% Po", "family": "dipole layers between amorphous silica and largely crystalline hafnia", "design": {"dopant": "Ba", "codopant": "Po", "share": 25}, "added_cations_1e14_per_cm2": {"Ba": 5.44, "Po": 1.81}, "method": "Learned potentials made this structure. NEP89 quenched the two films, and PET-MAD relaxed them, and then, with every mass set to 25 u, melted the middle of the stack at 5000 K, held it at 3200 K for 4.5 ps, cooled it to 1400 K in 9 ps and then to 100 K, and relaxed it. r²SCAN at 500 eV (PAW, Γ point, dipole correction) then relaxed it for up to 12 steps, towards 0.12 eV/Å. Atoms tagged 0 stayed where the potentials put them, and those tagged 2 moved as one body. The undoped stacks' and crystalline oxides' values were calculated beforehand in the DFT code, with the same PAW files. A threshold shift is the vacuum step of a blank, which is the same stack with a layer of HfO₂, less this stack's.", "check_against_measurements": "This method missed its check: for six elements, differences between mean shifts were 0.32 V off, where 0.25 was allowed and predicting no change gives 0.44. That supports a large change's direction, and not its size. The other quantities are unchecked. No measured shift was compared for Ba. No measured shift was compared for Po.", "limits": "There is no silicon channel, gate metal or fixed charge, and the layer was put at the interface by hand. The potentials have no explicit long-range electrostatics. PET-MAD's energies favour large dipoles more than r²SCAN's do, so it probably exaggerates differences between layers. The slab's free faces can set its gap. The melt's height is fixed by an assumed volume for each oxide, which the added thickness mostly repeats.", "note": "This is one small glass. Its step scatters from glass to glass by 0.6 to 1.2 V, depending on the layer, so only the mean of many is a prediction. A state's shares are as the DFT code divides it among the atoms, and another division would give other shares.", "zero_of_the_shifts": "The blank only adds HfO₂ to HfO₂, which should shift nothing, yet its vacuum step lies 0.26 ± 0.05 V from that of the stack with no layer, for an unknown cause. So the zero of these shifts is unsure by about that much, and those from the blank were mostly more negative than the measured ones.", "threshold_shift_of_all_cells_V": {"mean": -1.208, "standard_error": 0.083, "cells": 128, "mean_from_the_stack_with_no_layer": -0.944}, "r2SCAN": {"vacuum_step_hafnia_less_silica_eV": 0.484, "slab_gap_eV": 3.376, "highest_filled_state_shares": {"Si": 0.0, "O": 0.95, "Hf": 0.04, "Ba": 0.01, "Po": 0.0}, "lowest_empty_state_shares": {"Si": 0.03, "O": 0.51, "Hf": 0.02, "Ba": 0.07, "Po": 0.37}, "threshold_shift_V": -2.012, "largest_force_left_eV_per_angstrom": 0.075, "dopants": {"Ba": {"effective_coordination_number": 5.76, "oxygen_bond_angstrom": 2.731, "share_of_its_oxygens_on_Si": 0.58, "share_of_its_oxygens_on_Hf": 0.46}, "Po": {"effective_coordination_number": 3.5, "oxygen_bond_angstrom": 2.045, "share_of_its_oxygens_on_Si": 0.43, "share_of_its_oxygens_on_Hf": 0.43}}, "Si_O_Si_bridges": 42, "oxygens_on_one_Si": 12, "O_O_bonds": 0}, "structure_from_the_learned_potentials": {"cell_angstrom": [10.5, 10.5, 30.0], "elements": "Si O O O O O O O O O Si O Si O O Si Si Si O O O O Si O O O O O Si O O Si O O O Si Si O O O O O O O O Si O Si O O Si Si Si O Si Si Si Si O O Si O O Si O O O Si O O Si O O O Hf Hf Hf O O Hf Hf O O O O Hf O O O Hf O O Hf O O O Hf O O Hf Hf Hf O Hf O O O O Hf O Hf O O O Hf Hf O O O O Hf O Hf O Hf O O O O Hf O O O O O O O Hf O O O O Hf Hf Ba O Po Ba O Ba O O O Po O O O Ba Ba O Ba O", "tags": "101111111000101100001001001001001111110001001000101111111000110011000111211211111111222211121212121221211221222221112122212122121222112111211222111111111111111111", "positions_angstrom": [[6.786, 5.981, 14.342], [1.604, 3.578, 8.797], [8.881, 1.586, 9.948], [0.241, 2.922, 11.068], [9.232, 8.359, 11.976], [8.364, 9.578, 9.851], [9.6, 1.025, 12.531], [5.465, 4.976, 10.861], [5.278, 9.245, 10.862], [5.848, 6.997, 9.16], [1.526, 3.075, 7.264], [8.261, 9.441, 5.533], [10.064, 1.448, 11.036], [1.726, 1.472, 7.199], [1.821, 7.127, 12.692], [0.768, 0.78, 16.406], [8.939, 3.014, 6.179], [4.393, 4.19, 7.206], [9.164, 0.213, 7.656], [5.529, 4.785, 6.148], [4.275, 1.098, 10.451], [5.599, 0.946, 6.362], [9.341, 0.075, 6.038], [10.388, 0.714, 14.972], [7.541, 5.536, 7.717], [2.897, 3.779, 6.601], [4.934, 2.811, 12.393], [0.413, 10.182, 5.777], [8.28, 0.438, 8.977], [3.557, 5.155, 12.647], [4.138, 5.215, 8.439], [7.196, 8.347, 6.165], [1.385, 5.189, 10.998], [9.174, 8.347, 14.527], [0.621, 0.35, 10.397], [9.255, 1.582, 14.124], [1.267, 9.54, 9.626], [6.902, 9.219, 13.205], [1.435, 9.415, 8.017], [3.192, 10.084, 6.128], [8.231, 4.339, 5.476], [9.534, 3.155, 14.184], [5.116, 2.912, 7.902], [6.744, 0.899, 8.691], [8.462, 6.937, 9.87], [7.1, 5.345, 6.158], [7.702, 2.66, 7.203], [7.386, 6.855, 8.661], [2.742, 9.435, 10.27], [7.171, 6.848, 5.478], [1.506, 3.678, 10.398], [4.752, 5.941, 9.741], [3.702, 1.931, 11.712], [7.894, 5.479, 15.326], [4.237, 10.072, 9.961], [8.241, 8.265, 13.267], [9.197, 8.306, 10.371], [1.708, 10.411, 6.76], [7.702, 8.119, 7.695], [9.097, 1.572, 5.387], [4.992, 4.427, 12.34], [5.999, 4.786, 13.55], [4.488, 10.1, 8.357], [6.295, 1.896, 7.5], [0.262, 8.313, 9.958], [2.987, 1.127, 12.852], [5.653, 8.899, 6.183], [4.717, 10.113, 6.748], [10.487, 3.394, 6.69], [2.866, 3.101, 10.968], [2.542, 6.109, 11.74], [3.54, 6.683, 10.544], [4.77, 5.933, 24.612], [1.22, 5.931, 20.958], [5.28, 5.857, 19.196], [6.209, 9.436, 23.086], [0.012, 2.408, 19.242], [1.232, 2.532, 20.938], [3.952, 7.778, 18.652], [7.908, 0.684, 20.462], [2.613, 7.691, 20.446], [4.029, 9.197, 13.924], [6.504, 2.418, 20.875], [4.037, 4.138, 18.919], [2.329, 5.935, 24.561], [0.959, 2.435, 23.08], [10.021, 9.435, 24.612], [5.094, 0.686, 22.794], [6.479, 7.664, 19.04], [5.248, 2.365, 19.08], [3.765, 2.424, 20.67], [10.343, 7.685, 22.798], [5.281, 9.467, 19.219], [5.095, 7.684, 22.799], [3.763, 5.992, 20.587], [10.345, 4.186, 22.796], [0.059, 9.46, 19.207], [2.329, 2.435, 24.554], [6.491, 5.884, 20.936], [8.875, 4.183, 24.189], [6.212, 2.435, 23.091], [7.884, 4.165, 20.48], [10.021, 5.934, 24.612], [7.892, 7.698, 20.466], [3.804, 9.349, 20.674], [5.094, 4.184, 22.798], [2.37, 0.682, 22.599], [9.026, 2.447, 20.688], [0.96, 5.936, 23.086], [2.329, 9.438, 24.559], [3.622, 4.182, 24.186], [7.58, 2.437, 24.568], [7.622, 4.18, 22.605], [6.614, 0.602, 18.894], [2.658, 4.166, 20.48], [10.455, 5.958, 19.356], [7.622, 0.69, 22.605], [9.312, 4.224, 18.858], [7.621, 7.684, 22.604], [4.77, 9.434, 24.61], [3.623, 0.683, 24.184], [9.282, 0.691, 18.904], [6.209, 5.933, 23.088], [1.332, 4.258, 18.914], [3.624, 7.683, 24.188], [7.579, 9.438, 24.559], [6.495, 9.457, 20.929], [2.372, 4.186, 22.6], [1.255, 9.373, 20.93], [8.874, 7.684, 24.188], [10.023, 2.433, 24.609], [10.343, 0.684, 22.794], [1.248, 7.621, 18.972], [9.274, 7.664, 18.829], [4.77, 2.432, 24.613], [4.079, 0.636, 18.932], [1.311, 0.714, 19.15], [2.732, 0.666, 20.51], [7.58, 5.936, 24.561], [9.02, 5.944, 20.754], [6.586, 4.202, 18.93], [2.372, 7.684, 22.604], [0.959, 9.435, 23.084], [8.875, 0.684, 24.189], [4.939, 0.956, 14.932], [5.08, 5.954, 17.096], [5.164, 8.181, 12.683], [1.419, 9.653, 13.403], [7.839, 1.182, 14.794], [2.78, 3.384, 16.793], [0.3, 9.873, 17.128], [5.466, 9.233, 16.958], [2.314, 0.887, 15.969], [4.271, 7.68, 16.485], [9.031, 9.418, 20.656], [5.238, 2.455, 17.062], [0.291, 2.184, 17.144], [10.0, 5.407, 13.419], [7.857, 3.357, 16.625], [5.7, 7.139, 14.772], [8.214, 9.509, 16.561], [7.585, 6.737, 13.067]]}, "structure_after_r2SCAN": {"cell_angstrom": [10.5, 10.5, 30.0], "elements": "Si O O O O O O O O O Si O Si O O Si Si Si O O O O Si O O O O O Si O O Si O O O Si Si O O O O O O O O Si O Si O O Si Si Si O Si Si Si Si O O Si O O Si O O O Si O O Si O O O Hf Hf Hf O O Hf Hf O O O O Hf O O O Hf O O Hf O O O Hf O O Hf Hf Hf O Hf O O O O Hf O Hf O O O Hf Hf O O O O Hf O Hf O Hf O O O O Hf O O O O O O O Hf O O O O Hf Hf Ba O Po Ba O Ba O O O Po O O O Ba Ba O Ba O", "tags": "101111111000101100001001001001001111110001001000101111111000110011000111211211111111222211121212121221211221222221112122212122121222112111211222111111111111111111", "positions_angstrom": [[6.978, 5.923, 14.238], [1.604, 3.578, 8.797], [8.917, 1.56, 9.96], [0.322, 2.879, 11.036], [9.362, 8.38, 11.922], [8.393, 9.559, 9.82], [9.777, 0.956, 12.504], [5.544, 4.918, 10.788], [5.356, 9.238, 10.821], [5.848, 6.997, 9.16], [1.526, 3.075, 7.264], [8.261, 9.441, 5.533], [10.147, 1.41, 11.004], [1.726, 1.472, 7.199], [1.931, 7.011, 12.779], [1.298, 0.805, 16.262], [8.939, 3.014, 6.179], [4.393, 4.19, 7.206], [9.164, 0.213, 7.656], [5.529, 4.785, 6.148], [4.334, 1.081, 10.4], [5.599, 0.946, 6.362], [9.341, 0.075, 6.038], [10.828, 0.745, 14.869], [7.541, 5.536, 7.717], [2.897, 3.779, 6.601], [5.038, 2.754, 12.342], [0.413, 10.182, 5.777], [8.28, 0.438, 8.977], [3.715, 5.094, 12.658], [4.138, 5.215, 8.439], [7.196, 8.347, 6.165], [1.486, 5.153, 11.025], [9.375, 8.302, 14.469], [0.672, 0.321, 10.323], [9.606, 1.547, 14.092], [1.316, 9.496, 9.62], [7.07, 9.2, 13.145], [1.435, 9.415, 8.017], [3.192, 10.084, 6.128], [8.231, 4.339, 5.476], [9.845, 3.127, 14.114], [5.116, 2.912, 7.902], [6.744, 0.899, 8.691], [8.479, 6.934, 9.852], [7.1, 5.345, 6.158], [7.702, 2.66, 7.203], [7.386, 6.855, 8.661], [2.79, 9.384, 10.268], [7.171, 6.848, 5.478], [1.58, 3.654, 10.4], [4.785, 5.913, 9.736], [3.777, 1.909, 11.669], [8.095, 5.418, 15.208], [4.279, 10.046, 9.962], [8.412, 8.25, 13.235], [9.248, 8.296, 10.331], [1.708, 10.411, 6.76], [7.702, 8.119, 7.695], [9.097, 1.572, 5.387], [5.135, 4.362, 12.282], [6.209, 4.725, 13.423], [4.488, 10.1, 8.357], [6.295, 1.896, 7.5], [0.31, 8.258, 9.901], [3.026, 1.094, 12.76], [5.653, 8.899, 6.183], [4.717, 10.113, 6.748], [10.487, 3.394, 6.69], [2.972, 3.101, 10.911], [2.657, 6.034, 11.792], [3.614, 6.651, 10.591], [5.42, 5.912, 24.436], [1.859, 5.917, 20.772], [5.886, 5.827, 19.044], [6.859, 9.415, 22.909], [0.621, 2.401, 19.076], [1.867, 2.512, 20.749], [4.533, 7.803, 18.555], [8.527, 0.67, 20.289], [3.224, 7.678, 20.296], [4.231, 9.149, 13.761], [7.132, 2.392, 20.683], [4.643, 4.109, 18.77], [2.978, 5.914, 24.384], [1.609, 2.414, 22.904], [10.671, 9.414, 24.436], [5.744, 0.665, 22.618], [7.086, 7.653, 18.828], [5.831, 2.34, 18.945], [4.386, 2.4, 20.507], [10.993, 7.664, 22.621], [5.876, 9.453, 19.091], [5.745, 7.663, 22.622], [4.396, 5.977, 20.425], [10.994, 4.165, 22.62], [0.682, 9.441, 19.031], [2.978, 2.415, 24.377], [7.131, 5.881, 20.742], [9.525, 4.163, 24.013], [6.862, 2.414, 22.914], [8.51, 4.154, 20.31], [10.671, 5.914, 24.435], [8.509, 7.677, 20.28], [4.434, 9.344, 20.552], [5.744, 4.163, 22.621], [3.02, 0.662, 22.422], [9.65, 2.435, 20.517], [1.61, 5.915, 22.91], [2.979, 9.418, 24.382], [4.272, 4.162, 24.01], [8.23, 2.417, 24.392], [8.272, 4.16, 22.429], [7.222, 0.564, 18.706], [3.27, 4.151, 20.314], [11.072, 5.941, 19.19], [8.272, 0.669, 22.429], [9.912, 4.216, 18.687], [8.271, 7.664, 22.428], [5.42, 9.413, 24.433], [4.272, 0.662, 24.007], [9.883, 0.68, 18.727], [6.859, 5.913, 22.911], [1.944, 4.252, 18.734], [4.274, 7.662, 24.011], [8.229, 9.417, 24.382], [7.134, 9.432, 20.746], [3.022, 4.166, 22.423], [1.887, 9.357, 20.736], [9.524, 7.663, 24.012], [10.673, 2.413, 24.433], [10.993, 0.663, 22.618], [1.877, 7.597, 18.773], [9.884, 7.641, 18.646], [5.42, 2.411, 24.436], [4.679, 0.606, 18.769], [1.918, 0.699, 18.958], [3.333, 0.65, 20.338], [8.23, 5.915, 24.384], [9.653, 5.933, 20.586], [7.177, 4.187, 18.768], [3.022, 7.664, 22.427], [1.609, 9.414, 22.908], [9.525, 0.664, 24.012], [5.374, 0.81, 14.914], [5.445, 5.936, 16.956], [5.39, 8.138, 12.598], [1.631, 9.576, 13.363], [8.235, 1.105, 14.813], [3.399, 3.468, 16.608], [0.869, 9.864, 16.939], [5.92, 9.193, 16.753], [2.835, 0.914, 15.812], [4.649, 7.68, 16.454], [9.661, 9.398, 20.464], [5.779, 2.444, 16.909], [0.845, 2.213, 16.985], [10.179, 5.428, 13.406], [8.352, 3.294, 16.535], [5.858, 7.055, 14.613], [8.688, 9.522, 16.605], [7.779, 6.718, 12.987]]}, "run_times": ["melt and quench of 2 cells with the learned potential PET-MAD, 64 runs (162 atoms): 1,970 to 12,846 s each on 4 vCPUs (AMD EPYC, Intel Xeon).", "r²SCAN relaxation, 128 runs (162 atoms): 371 to 2,532 s each on 16 vCPUs (AMD EPYC, Intel Xeon).", "HSE06 single point, 4 runs (162 atoms): 584 to 1,464 s each on 16 vCPUs (AMD EPYC, Intel Xeon)."]}